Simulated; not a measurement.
{"material": "amorphous Sr₀.₈Si₀.₂O₁.₂ on InP", "family": "amorphous insulators on silicon, germanium and other cubic channels", "design": {"channel": "InP", "host": "Sr", "guest": "Si", "share": 0.2, "nitrogen": 0}, "what": "one periodic stack of amorphous Sr₀.₈Si₀.₂O₁.₂ and InP(001), with two interfaces", "formula": "In48Sr52O90P40Si13", "method": "A stack is periodic, with two abrupt interfaces on InP(001), and has no native oxide, interlayer, hydrogen or fixed charge. Both of the channel's faces end in In. The insulator has just enough extra anions to take the electrons of the faces' cut bonds. The insulator was melted and quenched between the faces by the learned potential PET-MAD, with every mass set to 25 u, under restraints that keep the channel whole, its back bonds free of anions, the anions apart and the film unpolarised. Then r²SCAN relaxed it for up to about eight steps at one k-point, with the channel's inner planes held, and lined up the two sides by the potentials at their atoms. The insulator's edges are medians over 6 cells of the glass alone, which PET-MAD quenched and r²SCAN relaxed. They are from PBE0 with 1/ε∞ of exact exchange, in one snapshot of PET-MAD's zero-point and 300 K vibrations. The channel's edges are HSE06's at r²SCAN's lattice, with the valence edge raised as spin–orbit coupling raises r²SCAN's. The code is our DFT code, but for the channel's lattice and spin–orbit shift and the glass's ε∞, which are VASP's.", "check_against_measurements": {"summary": "This method failed its check, against internal photoemission from one group on 12 channels and photoemission from seven groups on silicon. Between channels, a change in the insulator's conduction edge over the channel's valence edge was 0.68 eV off (root mean square), where 0.5 was allowed and predicting no change gives 0.70. A change of insulator was 0.69 eV off for electrons, against 0.64, and 0.87 for holes, against 0.92. Without silica, both were about twice as far off as predicting no change. Against internal photoemission, the conduction edges of insulators other than silica lay 0.5 eV too low on silicon, on average, and 0.5 eV too high on germanium. Barriers for holes were 0.7 eV too high on average, and Al₂O₃'s and HfO₂'s on silicon 0.9 to 2.3 eV too high. Nine of the alloy channels weren't compared, SiGe among them. The channel's gap, which the barrier for electrons subtracts, is unchecked, as are the density, the permittivity and the bonds.", "properties": {}}, "caveats": ["The potential feels no long-range field, and it sets where the ions near the interface end up, and so the interface's dipole. Melting eight pairs again in r²SCAN moved their mean barriers by up to 0.7 eV, and the standard errors leave that out.", "A stack has a gap if r²SCAN gives it over 0.3 eV at its one k-point. The others are averaged in, and the mean is unsound if they are the majority.", "By our own rule, a cell is partly crystallised if its cations' strongest Bragg peak is over half a perfect crystal's. Glassy ones have 0.15 to 0.4 of it, and some lie between.", "The hybrid's gaps of these glasses can miss those of real films by about 2 eV either way. Silica's is 9.9 eV against a measured 8.9 (Afanas'ev and Stesmans, 2000)."], "this_stack": {"electron_barrier_ev": 1.789, "hole_barrier_ev": 1.969, "r2scan_gap_at_one_k_point_ev": 1.781}, "mean_of_all_stacks": {"electron_barrier_ev": 2.122, "hole_barrier_ev": 1.636, "percent_with_a_gap": 100.0}, "partly_crystallised": false, "strongest_bragg_peak_of_the_cations": 0.206, "mean_atom_of_the_channel_faces": {"bonds_to_insulator_anions": 2.188, "bonds_to_insulator_cations": 0.0, "bonds_along_the_face": 0.0, "share_with_under_four_bonds": 0.0}, "largest_force_left_ev_angstrom": 0.076, "quench_ps": 13.8, "structure_from_learned_potential": {"lattice_angstrom": [[11.81, 0.0, 0.0], [0.0, 11.81, 0.0], [0.0, 0.0, 38.86]], "sites_fractional": [["In", 0.0541, 0.043, 0.3811], ["In", 0.2673, 0.2692, 0.3761], ["In", 0.008, 0.5078, 0.3742], ["In", 0.2326, 0.7157, 0.3893], ["In", 0.515, 0.0324, 0.3795], ["In", 0.7683, 0.2628, 0.3862], ["In", 0.5144, 0.4831, 0.3859], ["In", 0.7375, 0.7423, 0.3738], ["P", 0.1299, 0.3772, 0.3386], ["P", 0.3763, 0.1274, 0.3407], ["P", 0.1383, 0.8727, 0.3493], ["P", 0.378, 0.6194, 0.3472], ["P", 0.6367, 0.3697, 0.3441], ["P", 0.8882, 0.1308, 0.3456], ["P", 0.6212, 0.8867, 0.342], ["P", 0.8806, 0.6349, 0.3392], ["In", 0.0005, 0.2514, 0.3033], ["In", 0.2512, 0.9963, 0.3047], ["In", 0.0092, 0.7615, 0.3045], ["In", 0.2574, 0.5075, 0.3043], ["In", 0.5069, 0.2545, 0.3044], ["In", 0.7572, 0.0081, 0.3052], ["In", 0.496, 0.7471, 0.3062], ["In", 0.7505, 0.5011, 0.3047], ["P", 0.125, 0.125, 0.2659], ["P", 0.375, 0.375, 0.2659], ["P", 0.125, 0.625, 0.2659], ["P", 0.375, 0.875, 0.2659], ["P", 0.625, 0.125, 0.2659], ["P", 0.875, 0.375, 0.2659], ["P", 0.625, 0.625, 0.2659], ["P", 0.875, 0.875, 0.2659], ["In", 0.0, 0.0, 0.2279], ["In", 0.25, 0.25, 0.2279], ["In", 0.0, 0.5, 0.2279], ["In", 0.25, 0.75, 0.2279], ["In", 0.5, 0.0, 0.2279], ["In", 0.75, 0.25, 0.2279], ["In", 0.5, 0.5, 0.2279], ["In", 0.75, 0.75, 0.2279], ["P", 0.125, 0.375, 0.1899], ["P", 0.375, 0.125, 0.1899], ["P", 0.125, 0.875, 0.1899], ["P", 0.375, 0.625, 0.1899], ["P", 0.625, 0.375, 0.1899], ["P", 0.875, 0.125, 0.1899], ["P", 0.625, 0.875, 0.1899], ["P", 0.875, 0.625, 0.1899], ["In", 0.0, 0.25, 0.152], ["In", 0.25, 0.0, 0.152], ["In", 0.0, 0.75, 0.152], ["In", 0.25, 0.5, 0.152], ["In", 0.5, 0.25, 0.152], ["In", 0.75, 0.0, 0.152], ["In", 0.5, 0.75, 0.152], ["In", 0.75, 0.5, 0.152], ["P", 0.125, 0.125, 0.114], ["P", 0.375, 0.375, 0.114], ["P", 0.125, 0.625, 0.114], ["P", 0.375, 0.875, 0.114], ["P", 0.625, 0.125, 0.114], ["P", 0.875, 0.375, 0.114], ["P", 0.625, 0.625, 0.114], ["P", 0.875, 0.875, 0.114], ["In", 0.002, 0.9955, 0.076], ["In", 0.2553, 0.2499, 0.075], ["In", 0.9969, 0.4977, 0.0734], ["In", 0.2572, 0.7422, 0.0771], ["In", 0.5079, 0.9939, 0.0757], ["In", 0.7517, 0.2517, 0.0741], ["In", 0.5004, 0.4958, 0.0743], ["In", 0.7495, 0.7498, 0.0733], ["P", 0.1264, 0.3693, 0.0365], ["P", 0.3957, 0.131, 0.0383], ["P", 0.1329, 0.8654, 0.0402], ["P", 0.3728, 0.6205, 0.0355], ["P", 0.6223, 0.3721, 0.0336], ["P", 0.8801, 0.1204, 0.0366], ["P", 0.6124, 0.8618, 0.0351], ["P", 0.8732, 0.6245, 0.0319], ["In", 0.0453, 0.2036, 0.0011], ["In", 0.2773, 0.9853, 0.0082], ["In", 0.0346, 0.7288, 0.9985], ["In", 0.2364, 0.5097, 0.9973], ["In", 0.5304, 0.2188, 0.9919], ["In", 0.7404, 0.9963, 0.0027], ["In", 0.4706, 0.7432, 0.9889], ["In", 0.7172, 0.523, 0.9942], ["Sr", 0.5435, 0.0805, 0.7868], ["O", 0.5561, 0.4827, 0.4418], ["O", 0.8827, 0.9546, 0.4814], ["O", 0.3504, 0.5806, 0.6062], ["Sr", 0.8743, 0.5416, 0.8318], ["Sr", 0.8661, 0.4217, 0.9111], ["O", 0.1415, 0.8798, 0.8636], ["O", 0.3344, 0.4349, 0.5087], ["O", 0.0622, 0.1972, 0.8276], ["O", 0.5101, 0.4799, 0.686], ["O", 0.2384, 0.6291, 0.8927], ["O", 0.0692, 0.1285, 0.6144], ["Sr", 0.2646, 0.2173, 0.938], ["O", 0.0222, 0.2723, 0.9497], ["O", 0.0922, 0.1003, 0.9084], ["Sr", 0.7688, 0.5603, 0.4359], ["O", 0.4962, 0.6928, 0.6574], ["O", 0.0014, 0.4827, 0.7797], ["Sr", 0.7844, 0.1165, 0.6876], ["Sr", 0.7846, 0.1481, 0.4962], ["O", 0.1698, 0.3926, 0.8179], ["Sr", 0.3255, 0.5385, 0.8367], ["Sr", 0.9941, 0.2801, 0.4368], ["O", 0.391, 0.8043, 0.8932], ["Sr", 0.8383, 0.2314, 0.8378], ["O", 0.7511, 0.7785, 0.4257], ["Sr", 0.595, 0.5156, 0.502], ["O", 0.1175, 0.4294, 0.5313], ["O", 0.5692, 0.7234, 0.4902], ["O", 0.3548, 0.0661, 0.9075], ["Si", 0.9867, 0.1596, 0.9268], ["Sr", 0.4954, 0.8771, 0.6846], ["O", 0.6239, 0.3091, 0.5123], ["O", 0.7908, 0.0226, 0.8399], ["Sr", 0.4195, 0.2008, 0.8683], ["O", 0.1081, 0.6981, 0.5383], ["Sr", 0.3323, 0.2737, 0.7903], ["Sr", 0.2909, 0.4999, 0.4427], ["O", 0.1298, 0.9208, 0.5468], ["O", 0.3299, 0.6032, 0.6951], ["O", 0.9992, 0.3868, 0.8615], ["O", 0.7833, 0.2484, 0.4397], ["Sr", 0.7585, 0.9828, 0.427], ["O", 0.7799, 0.1356, 0.6261], ["Si", 0.1288, 0.4366, 0.779], ["O", 0.4868, 0.9561, 0.4291], ["Sr", 0.2247, 0.8178, 0.4944], ["Si", 0.9321, 0.9244, 0.9473], ["O", 0.1313, 0.5799, 0.4046], ["O", 0.7947, 0.3188, 0.6925], ["Sr", 0.267, 0.7238, 0.6474], ["Sr", 0.6824, 0.2245, 0.9187], ["Si", 0.4697, 0.6115, 0.6903], ["O", 0.6352, 0.015, 0.4776], ["Sr", 0.9059, 0.0137, 0.5912], ["O", 0.4139, 0.7149, 0.8073], ["O", 0.0452, 0.8495, 0.9574], ["Sr", 0.2653, 0.5795, 0.5528], ["O", 0.2343, 0.9118, 0.769], ["Sr", 0.6209, 0.425, 0.8212], ["Sr", 0.591, 0.7499, 0.778], ["O", 0.435, 0.1238, 0.4748], ["O", 0.1432, 0.3243, 0.7537], ["O", 0.5973, 0.9193, 0.8224], ["Sr", 0.9431, 0.551, 0.5422], ["Si", 0.2127, 0.3643, 0.5081], ["O", 0.5904, 0.8387, 0.5474], ["Sr", 0.5586, 0.7285, 0.8552], ["Sr", 0.639, 0.385, 0.7277], ["O", 0.9832, 0.1435, 0.7171], ["O", 0.9377, 0.0618, 0.9547], ["O", 0.7512, 0.3179, 0.7813], ["Sr", 0.4857, 0.7448, 0.5963], ["Sr", 0.3145, 0.4116, 0.7166], ["Sr", 0.9163, 0.3252, 0.7428], ["O", 0.8943, 0.616, 0.8912], ["O", 0.455, 0.5885, 0.8879], ["O", 0.6654, 0.878, 0.8854], ["O", 0.3829, 0.8957, 0.9741], ["Si", 0.5024, 0.0051, 0.469], ["O", 0.3772, 0.6607, 0.9478], ["Sr", 0.1043, 0.1043, 0.7654], ["Sr", 0.2215, 0.9352, 0.9215], ["Sr", 0.5688, 0.2709, 0.4467], ["O", 0.3037, 0.2842, 0.6689], ["Sr", 0.7215, 0.2897, 0.5697], ["Sr", 0.7618, 0.7432, 0.9233], ["O", 0.8958, 0.3923, 0.5818], ["Si", 0.3034, 0.9534, 0.7352], ["Si", 0.5012, 0.8014, 0.5178], ["Si", 0.0704, 0.8059, 0.5631], ["O", 0.8248, 0.8786, 0.97], ["O", 0.7344, 0.37, 0.8676], ["O", 0.7909, 0.5885, 0.5004], ["O", 0.235, 0.2379, 0.5245], ["Si", 0.9952, 0.0161, 0.4665], ["O", 0.4058, 0.9118, 0.6231], ["O", 0.8889, 0.4197, 0.4024], ["O", 0.4887, 0.2645, 0.9419], ["O", 0.853, 0.1509, 0.5519], ["O", 0.1307, 0.7984, 0.602], ["O", 0.9575, 0.0415, 0.4254], ["O", 0.7121, 0.4246, 0.9505], ["Si", 0.1063, 0.3113, 0.8485], ["O", 0.6234, 0.6222, 0.3899], ["O", 0.291, 0.4171, 0.956], ["O", 0.64, 0.0942, 0.97], ["O", 0.912, 0.8905, 0.9076], ["O", 0.6036, 0.0889, 0.8718], ["O", 0.3775, 0.1013, 0.8157], ["O", 0.6336, 0.1383, 0.399], ["O", 0.5158, 0.2536, 0.592], ["Si", 0.6704, 0.9776, 0.8552], ["Sr", 0.0557, 0.735, 0.8976], ["O", 0.1761, 0.1024, 0.9823], ["Sr", 0.2262, 0.985, 0.5966], ["O", 0.383, 0.3624, 0.4045], ["O", 0.2044, 0.3072, 0.8779], ["O", 0.4412, 0.9081, 0.4948], ["Sr", 0.4196, 0.4006, 0.6302], ["O", 0.252, 0.076, 0.7222], ["Sr", 0.8982, 0.2995, 0.6357], ["O", 0.5926, 0.0548, 0.6773], ["Sr", 0.496, 0.4772, 0.9411], ["Sr", 0.316, 0.9037, 0.8324], ["Sr", 0.1443, 0.4671, 0.9192], ["O", 0.5173, 0.676, 0.7249], ["O", 0.3112, 0.7131, 0.4372], ["O", 0.8844, 0.1924, 0.9011], ["O", 0.2959, 0.8582, 0.7044], ["O", 0.107, 0.5984, 0.9704], ["O", 0.616, 0.6506, 0.969], ["O", 0.6864, 0.6205, 0.8145], ["O", 0.4349, 0.3725, 0.8303], ["Sr", 0.4324, 0.1548, 0.6999], ["Sr", 0.5176, 0.7438, 0.4309], ["O", 0.1726, 0.3492, 0.468], ["O", 0.008, 0.1433, 0.4838], ["O", 0.9315, 0.8105, 0.5631], ["Si", 0.3627, 0.6757, 0.9064], ["Sr", 0.511, 0.9693, 0.9261], ["Sr", 0.0353, 0.2402, 0.5544], ["Sr", 0.1399, 0.159, 0.6751], ["Sr", 0.7739, 0.7993, 0.5084], ["Sr", 0.4451, 0.2448, 0.5329], ["O", 0.3928, 0.7353, 0.5345], ["O", 0.2325, 0.5221, 0.7694], ["O", 0.1187, 0.9572, 0.4656], ["O", 0.4709, 0.2818, 0.7441], ["Sr", 0.5781, 0.0765, 0.6173], ["O", 0.4416, 0.9721, 0.7415], ["Sr", 0.2258, 0.1365, 0.467], ["Sr", 0.3044, 0.7049, 0.7529], ["Sr", 0.9917, 0.0094, 0.8614], ["O", 0.1554, 0.1684, 0.4052]]}, "structure_after_r2scan": {"lattice_angstrom": [[11.81, 0.0, 0.0], [0.0, 11.81, 0.0], [0.0, 0.0, 38.86]], "sites_fractional": [["In", 0.0412, 0.0446, 0.3813], ["In", 0.2606, 0.2645, 0.3752], ["In", 0.0072, 0.5073, 0.3727], ["In", 0.2238, 0.7168, 0.3899], ["In", 0.5132, 0.0297, 0.3796], ["In", 0.7579, 0.2651, 0.3861], ["In", 0.4991, 0.4857, 0.3846], ["In", 0.7349, 0.7326, 0.378], ["P", 0.1292, 0.3767, 0.3375], ["P", 0.3743, 0.1244, 0.3407], ["P", 0.131, 0.8744, 0.3501], ["P", 0.3723, 0.6246, 0.3474], ["P", 0.6274, 0.3718, 0.344], ["P", 0.8804, 0.1339, 0.3453], ["P", 0.6242, 0.8822, 0.3439], ["P", 0.877, 0.6358, 0.3397], ["In", 0.9985, 0.2498, 0.3031], ["In", 0.248, 0.9938, 0.3049], ["In", 0.007, 0.7604, 0.3047], ["In", 0.2574, 0.5074, 0.3039], ["In", 0.5042, 0.2521, 0.3041], ["In", 0.7553, 0.0051, 0.3055], ["In", 0.4974, 0.7481, 0.3064], ["In", 0.7486, 0.4998, 0.3051], ["P", 0.125, 0.125, 0.2659], ["P", 0.375, 0.375, 0.2659], ["P", 0.125, 0.625, 0.2659], ["P", 0.375, 0.875, 0.2659], ["P", 0.625, 0.125, 0.2659], ["P", 0.875, 0.375, 0.2659], ["P", 0.625, 0.625, 0.2659], ["P", 0.875, 0.875, 0.2659], ["In", 0.0, 0.0, 0.2279], ["In", 0.25, 0.25, 0.2279], ["In", 0.0, 0.5, 0.2279], ["In", 0.25, 0.75, 0.2279], ["In", 0.5, 0.0, 0.2279], ["In", 0.75, 0.25, 0.2279], ["In", 0.5, 0.5, 0.2279], ["In", 0.75, 0.75, 0.2279], ["P", 0.125, 0.375, 0.1899], ["P", 0.375, 0.125, 0.1899], ["P", 0.125, 0.875, 0.1899], ["P", 0.375, 0.625, 0.1899], ["P", 0.625, 0.375, 0.1899], ["P", 0.875, 0.125, 0.1899], ["P", 0.625, 0.875, 0.1899], ["P", 0.875, 0.625, 0.1899], ["In", 0.0, 0.25, 0.152], ["In", 0.25, 0.0, 0.152], ["In", 0.0, 0.75, 0.152], ["In", 0.25, 0.5, 0.152], ["In", 0.5, 0.25, 0.152], ["In", 0.75, 0.0, 0.152], ["In", 0.5, 0.75, 0.152], ["In", 0.75, 0.5, 0.152], ["P", 0.125, 0.125, 0.114], ["P", 0.375, 0.375, 0.114], ["P", 0.125, 0.625, 0.114], ["P", 0.375, 0.875, 0.114], ["P", 0.625, 0.125, 0.114], ["P", 0.875, 0.375, 0.114], ["P", 0.625, 0.625, 0.114], ["P", 0.875, 0.875, 0.114], ["In", 0.999, 0.9981, 0.076], ["In", 0.2508, 0.2537, 0.0752], ["In", 0.9944, 0.4996, 0.073], ["In", 0.2541, 0.7449, 0.0769], ["In", 0.5056, 0.9953, 0.0759], ["In", 0.7496, 0.2537, 0.0743], ["In", 0.4983, 0.4977, 0.0744], ["In", 0.7475, 0.7507, 0.073], ["P", 0.1229, 0.3717, 0.0359], ["P", 0.3889, 0.1316, 0.0393], ["P", 0.1275, 0.867, 0.0399], ["P", 0.3685, 0.6214, 0.0355], ["P", 0.6183, 0.3727, 0.0339], ["P", 0.8751, 0.122, 0.0367], ["P", 0.6063, 0.8609, 0.0353], ["P", 0.8672, 0.6244, 0.0311], ["In", 0.0386, 0.206, 0.0008], ["In", 0.2703, 0.9884, 0.0081], ["In", 0.0255, 0.734, 0.9982], ["In", 0.2292, 0.5162, 0.9963], ["In", 0.5192, 0.2212, 0.9936], ["In", 0.7318, 0.9992, 0.0037], ["In", 0.4614, 0.7457, 0.9888], ["In", 0.7069, 0.5242, 0.9934], ["Sr", 0.521, 0.0888, 0.7832], ["O", 0.519, 0.4929, 0.4428], ["O", 0.8654, 0.9587, 0.4801], ["O", 0.3214, 0.5783, 0.6052], ["Sr", 0.8492, 0.5516, 0.8331], ["Sr", 0.8463, 0.4303, 0.9096], ["O", 0.1248, 0.8844, 0.8635], ["O", 0.3173, 0.4307, 0.5098], ["O", 0.0361, 0.2086, 0.8298], ["O", 0.4745, 0.4759, 0.684], ["O", 0.222, 0.6341, 0.8937], ["O", 0.0355, 0.1237, 0.612], ["Sr", 0.2543, 0.2222, 0.9378], ["O", 0.0108, 0.2771, 0.95], ["O", 0.0765, 0.1071, 0.9078], ["Sr", 0.7557, 0.5193, 0.4364], ["O", 0.4684, 0.6906, 0.6569], ["O", 0.9665, 0.4727, 0.7807], ["Sr", 0.7541, 0.1103, 0.6847], ["Sr", 0.7607, 0.1573, 0.4924], ["O", 0.1482, 0.3981, 0.8171], ["Sr", 0.3057, 0.5404, 0.8376], ["Sr", 0.9875, 0.2826, 0.4357], ["O", 0.375, 0.8084, 0.8941], ["Sr", 0.8147, 0.2328, 0.8361], ["O", 0.738, 0.773, 0.4301], ["Sr", 0.5722, 0.5162, 0.5025], ["O", 0.0974, 0.4248, 0.5297], ["O", 0.554, 0.7275, 0.494], ["O", 0.3426, 0.0718, 0.9067], ["Si", 0.9717, 0.1671, 0.9265], ["Sr", 0.4599, 0.8753, 0.6829], ["O", 0.6006, 0.3095, 0.5111], ["O", 0.7767, 0.0235, 0.8385], ["Sr", 0.4032, 0.2054, 0.8661], ["O", 0.0844, 0.6966, 0.534], ["Sr", 0.306, 0.2781, 0.7894], ["Sr", 0.2865, 0.498, 0.4429], ["O", 0.0964, 0.9199, 0.5447], ["O", 0.2969, 0.6023, 0.6934], ["O", 0.9962, 0.4038, 0.8662], ["O", 0.7561, 0.2911, 0.4401], ["Sr", 0.7442, 0.9744, 0.4265], ["O", 0.7505, 0.1226, 0.6227], ["Si", 0.0967, 0.4345, 0.7786], ["O", 0.4785, 0.9499, 0.4284], ["Sr", 0.2053, 0.8157, 0.4915], ["Si", 0.9197, 0.9305, 0.9472], ["O", 0.1262, 0.5786, 0.4048], ["O", 0.7673, 0.3112, 0.6884], ["Sr", 0.2351, 0.7222, 0.6454], ["Sr", 0.6688, 0.2204, 0.9219], ["Si", 0.4369, 0.6081, 0.6891], ["O", 0.6209, 0.0107, 0.4775], ["Sr", 0.8751, 0.0055, 0.5852], ["O", 0.3878, 0.7186, 0.8069], ["O", 0.0334, 0.8563, 0.9572], ["Sr", 0.2404, 0.5798, 0.5509], ["O", 0.205, 0.9154, 0.7689], ["Sr", 0.6024, 0.4302, 0.8154], ["Sr", 0.5612, 0.753, 0.7761], ["O", 0.4217, 0.1225, 0.4723], ["O", 0.1121, 0.3203, 0.754], ["O", 0.5774, 0.9291, 0.8206], ["Sr", 0.9208, 0.5463, 0.5411], ["Si", 0.1957, 0.3605, 0.5076], ["O", 0.555, 0.8531, 0.551], ["Sr", 0.5383, 0.7355, 0.8543], ["Sr", 0.6063, 0.3749, 0.7226], ["O", 0.9536, 0.1395, 0.7154], ["O", 0.9239, 0.0684, 0.9544], ["O", 0.7134, 0.3003, 0.776], ["Sr", 0.4544, 0.7435, 0.5959], ["Sr", 0.2774, 0.4099, 0.7144], ["Sr", 0.8837, 0.3204, 0.7402], ["O", 0.871, 0.6277, 0.8923], ["O", 0.4383, 0.5928, 0.8876], ["O", 0.6458, 0.8869, 0.8838], ["O", 0.3749, 0.8987, 0.974], ["Si", 0.4887, 0.0024, 0.4678], ["O", 0.3649, 0.6628, 0.9483], ["Sr", 0.0758, 0.1058, 0.7639], ["Sr", 0.2072, 0.9417, 0.9207], ["Sr", 0.5415, 0.2767, 0.4443], ["O", 0.2666, 0.281, 0.6668], ["Sr", 0.6951, 0.2861, 0.5684], ["Sr", 0.7439, 0.7539, 0.923], ["O", 0.8721, 0.3859, 0.5795], ["Si", 0.2728, 0.9532, 0.7343], ["Si", 0.4787, 0.8078, 0.5193], ["Si", 0.043, 0.8006, 0.5597], ["O", 0.814, 0.8833, 0.9703], ["O", 0.7336, 0.3961, 0.8598], ["O", 0.771, 0.5759, 0.4989], ["O", 0.2157, 0.233, 0.5235], ["Si", 0.9771, 0.0227, 0.4661], ["O", 0.3669, 0.9059, 0.6236], ["O", 0.8895, 0.4125, 0.3988], ["O", 0.4766, 0.2651, 0.9437], ["O", 0.824, 0.1512, 0.5485], ["O", 0.1034, 0.7906, 0.5985], ["O", 0.9387, 0.0554, 0.4253], ["O", 0.6955, 0.422, 0.9502], ["Si", 0.0907, 0.3203, 0.8495], ["O", 0.6247, 0.6089, 0.3926], ["O", 0.2807, 0.421, 0.9553], ["O", 0.6288, 0.0963, 0.9715], ["O", 0.8973, 0.8975, 0.9076], ["O", 0.5932, 0.1008, 0.8698], ["O", 0.3572, 0.1063, 0.8142], ["O", 0.6292, 0.1368, 0.4014], ["O", 0.4893, 0.2482, 0.5909], ["Si", 0.653, 0.9852, 0.8531], ["Sr", 0.0389, 0.74, 0.8974], ["O", 0.1687, 0.1042, 0.9818], ["Sr", 0.1943, 0.9819, 0.5941], ["O", 0.375, 0.3568, 0.4042], ["O", 0.1971, 0.3109, 0.8763], ["O", 0.422, 0.9107, 0.4941], ["Sr", 0.3859, 0.3954, 0.628], ["O", 0.22, 0.0742, 0.7205], ["Sr", 0.8768, 0.2832, 0.6315], ["O", 0.5608, 0.0522, 0.6749], ["Sr", 0.4822, 0.4791, 0.9409], ["Sr", 0.295, 0.9087, 0.8303], ["Sr", 0.1282, 0.4691, 0.9195], ["O", 0.4834, 0.6694, 0.7245], ["O", 0.2987, 0.7149, 0.4382], ["O", 0.868, 0.2021, 0.9013], ["O", 0.2629, 0.8557, 0.7044], ["O", 0.0974, 0.6039, 0.9704], ["O", 0.6053, 0.6512, 0.9687], ["O", 0.6607, 0.628, 0.8121], ["O", 0.4177, 0.3773, 0.8276], ["Sr", 0.3979, 0.1518, 0.6968], ["Sr", 0.51, 0.7326, 0.4328], ["O", 0.1626, 0.3468, 0.4668], ["O", 0.9898, 0.1485, 0.4842], ["O", 0.9044, 0.7996, 0.5602], ["Si", 0.3472, 0.6791, 0.907], ["Sr", 0.4957, 0.9732, 0.9257], ["Sr", 0.0094, 0.234, 0.5498], ["Sr", 0.1072, 0.1497, 0.673], ["Sr", 0.7604, 0.7894, 0.5006], ["Sr", 0.4243, 0.2404, 0.5315], ["O", 0.3679, 0.7385, 0.5338], ["O", 0.1937, 0.5237, 0.7662], ["O", 0.0995, 0.9616, 0.464], ["O", 0.4356, 0.2793, 0.7408], ["Sr", 0.5497, 0.0666, 0.6139], ["O", 0.4109, 0.9729, 0.7399], ["Sr", 0.2135, 0.1343, 0.4654], ["Sr", 0.2752, 0.7036, 0.7521], ["Sr", 0.976, 0.0157, 0.8611], ["O", 0.1454, 0.1683, 0.4048]]}, "definitions": "The barrier for holes is the channel's valence edge less the insulator's, and that for electrons is the insulator's conduction edge less the channel's. By our own rule, the glass's valence edge passes over one filled level for every 20 anions, which in oxides usually puts it 0.2 to 0.7 eV under the highest, and with nitrogen can put it further. Its conduction edge passes over up to as many empty levels that are spread over fewer than ten atoms.", "run_times": ["r²SCAN and HSE06 on the channel's crystal in our DFT code (8 atoms): 28 s on 16 vCPUs (AMD EPYC).", "melt, quench and vibrations of the glass with PET-MAD, 6 runs (99 atoms): 1,245 to 2,985 s each on 4 vCPUs (AMD EPYC).", "r²SCAN relaxation of the glass in our DFT code, 6 runs (99 atoms): 154 to 745 s each on 16 vCPUs (AMD EPYC, Intel Xeon).", "levels of the glass in our DFT code, once with HSE06 and twice with dielectric-dependent PBE0, 6 runs (99 atoms): 181 to 401 s each on 16 vCPUs (AMD EPYC, Intel Xeon).", "melt and quench of the insulator on the channel with PET-MAD, 10 runs (243 atoms): 553 to 802 s each on 16 vCPUs (Intel Xeon).", "r²SCAN relaxation of the stack in our DFT code, 10 runs (243 atoms): 340 to 906 s each on 16 vCPUs (AMD EPYC, Intel Xeon)."]}